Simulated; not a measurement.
{"formula": "Cr(SO4)2", "space_group": "C2/m", "property": "phonon spectrum", "method": {"name": "harmonic phonons by finite displacements in r²SCAN+U+rVV10", "program": "Our DFT code for the forces and phonopy 4.13 for the interpolation, with our own scripts for the force constants and sums", "known_error": "In our tests of r²SCAN, 11 of 136 crystals with a measured structure had an imaginary mode, and in 7 crystals whose lowest mode was at 20i to 73i cm⁻¹, VASP's lay within 9 cm⁻¹ of it."}, "notes": ["The force constants are from frozen waves at 6 distinct wavevectors, on a superlattice that is at least 9 Å across.", "The electrons are smeared by 0.15 eV, which weakens any anomaly that comes from the Fermi surface.", "The zone's boundary is listed only where a wave doubles the cell.", "r²SCAN can invent an imaginary mode in a magnetic metal: in our test it gave a stable ferromagnet (hcp Co) a large one, in two programs.", "The k-points can move a metal's low modes far: in our tests a denser mesh raised one by half in one metal, and made a large imaginary one real in another.", "The dispersion's lines are in the reciprocal axes of the conventional cell, and run from Γ up to the wave that doubles the primitive cell. A point with * is interpolated, which is least sure for the lowest branches, and can make a real mode imaginary. On a superlattice under 10 Å across, a low mode with * can be off by half or more, as one was in our test of HfVGe.", "A negative frequency is an imaginary one.", "Wavevectors q are in the reciprocal axes of the conventional cell.", "The remaining notes are on the crystal's structure and ground state.", "r²SCAN+U+rVV10 can choose the wrong magnetic order, or give one to a crystal that really has none."], "caution": "Some of these results are doubtful; see the notes after them.", "structure": {"cell": {"a": 9.007, "b": 6.751, "c": 4.52, "beta": 98.8}, "sites": [["Cr", "2a", 0, 0, 0], ["S", "4i", 0.2009, 0, 0.6551], ["O", "4i", 0.1643, 0, 0.3218], ["O", "4i", 0.3586, 0, 0.7458], ["O", "8j", 0.1178, 0.171, 0.7761]], "relaxed_in": "r²SCAN+U+rVV10 (U = 1 eV on Cr)", "starting_structure": "a calculated one from the Alexandria database"}, "values": {"has_imaginary_modes": null, "most_imaginary_frequency_cm-1": null, "most_imaginary_at": null, "highest_frequency_cm-1": null, "optical_frequencies_at_gamma_cm-1": null, "frequencies_at_zone_boundary_cm-1": null, "dispersion_cm-1": null, "density_of_states": null, "mean_frequency_cm-1": null, "zero_point_energy_meV_per_atom": null, "vibrational_entropy_J_per_K_mol_atoms": null, "isochoric_heat_capacity_J_per_K_mol_atoms": null}, "ground_state": {"method": "r²SCAN+U+rVV10", "program": "our DFT code", "energy_above_hull_meV_per_atom": 120, "magnetic_order": "ferromagnetic", "kind_of_order_is_decided_in_this_method": false}, "notes_on_the_results": {"notes": ["The imaginary modes weren't calculated again with more k-points, although too few can make one where the bands are steep.", "There are imaginary modes at 3 of the 6 wavevectors that were calculated. The lowest calculated mode is 1402i cm⁻¹ at the zone-boundary point q = (1, 0, 0). It has 65% of its kinetic energy on O and 35% on S. O moves furthest. So the crystal, as calculated, would distort at 0 K. But the noise in the force constants is put at 6.55 eV/Å², far above the usual. With a Hubbard U that can mean that the slightest shifts rearrange the electrons, so that the forces aren't proportional to them. The size of that frequency then means little.", "The sums over the modes don't count as values, since they need every mode to be real. With every imaginary mode, which is 7.8% of all, taken as a real one of the same size, the sums over the zone give a mean frequency of 528 cm⁻¹, a zero-point energy of 98.1 meV per atom, and at 298 K an entropy of 15.4 and a heat capacity of 15.4 J/(K·mol of atoms). The lowest gap in the spectrum runs from 482 to 492 cm⁻¹.", "With a Hubbard U, so large an imaginary mode, beside unusually noisy force constants, probably means that the electrons' calculated state is itself unstable, or nearly so, to an order of charges or orbitals that its cell or symmetry leaves out. It then doesn't show that the real crystal distorts. So none of its frequencies counts as a value.", "It's calculated as a metal, without LO–TO splitting, so if the real crystal has a gap, the top of each band of modes may be too low.", "The forces are those of its calculated ferromagnetic order at 0 K.", "The remaining notes are on the crystal's structure and ground state.", "The crystal's relaxation moved far from the starting structure.", "The magnetic order is undecided, since the lowest states are too close to rank with confidence.", "The crystal comes out as a metal with its U, which suits insulators: a U favours moments, and an order of charges or orbitals that would open a gap can be missed."]}, "run_times": {"this_property": ["Our DFT code, r²SCAN+U+rVV10 single point, 92 runs (spin-polarised): from 18 s (11 atoms, 480 k-points) to 3.9 min (22 atoms, 240 k-points) on 16 vCPUs, summing to 2.1 h.", "phonopy, phonon spectrum and thermal properties from given force constants (11 atoms): 2 s on 4 vCPUs (AMD EPYC).", "phonopy, phonon density of states from given force constants (11 atoms): 2 s on 4 vCPUs (AMD EPYC).", "phonopy, phonon dispersion from given force constants (11 atoms): 2 s on 4 vCPUs (AMD EPYC).", "Together these used 34 vCPU-hours."]}}